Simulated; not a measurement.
{"series": "Pd in conducting carbides, on a non-metal's site", "what_changes": "the host", "about": "These values are gathered from the members' own records, and the series may have further members that aren't given here. A pair of members is compared in the methods that have both. The methods disagree on it if two put it in opposite orders, each by more than any stated margin, and it's otherwise too close to tell if one is within that margin. Signs are counted likewise. A percentage is null where the mean size is within the margin. Agreement between methods doesn't show that they're right.", "quantities": [{"quantity": "the solution energy from the guest's element, with the replaced atom going to its own pure element, in eV", "methods_and_checks": ["Calculated in the DFT code at 0 K, at r²SCAN's structures, which began from a learned potential's search. The other methods are single points. These solution energies haven't been checked against measurements."], "members": [{"member": "TiC (C site)", "r²SCAN": 4.47, "PBEsol": 4.51, "RPBE": 4.25, "optB86b-vdW": 4.45}, {"member": "Ti₂AlC (C site)", "r²SCAN": 6.01, "PBEsol": 5.74, "RPBE": 5.6, "optB86b-vdW": 5.7}, {"member": "Ti₃SiC₂ (C site)", "r²SCAN": 5.3, "PBEsol": 5.17, "RPBE": 4.92, "optB86b-vdW": 5.14}, {"member": "Ti₃SiC₂ (Si site)", "r²SCAN": 0.39, "PBEsol": 0.79, "RPBE": 0.44, "optB86b-vdW": 0.63}, {"member": "V₂AlC (C site)", "r²SCAN": 6.0, "PBEsol": 5.92, "RPBE": 5.59, "optB86b-vdW": 5.8}, {"member": "ZrC (C site)", "r²SCAN": 3.45, "PBEsol": 3.46, "RPBE": 3.36, "optB86b-vdW": 3.47}, {"member": "NbC (C site)", "note": "Its own record lists a doubt.", "r²SCAN": 3.08, "PBEsol": 3.09, "RPBE": 3.04, "optB86b-vdW": 3.09}, {"member": "Mo₂C (C site)", "r²SCAN": 5.42, "PBEsol": 5.68, "RPBE": 5.43, "optB86b-vdW": 5.47}, {"member": "hexagonal MoC (C site)", "r²SCAN": 6.9, "PBEsol": 6.92, "RPBE": 6.72, "optB86b-vdW": 6.79}, {"member": "HfC (C site)", "r²SCAN": 4.09, "PBEsol": 4.05, "RPBE": 3.88, "optB86b-vdW": 4.02}, {"member": "TaC (C site)", "r²SCAN": 4.05, "PBEsol": 3.9, "RPBE": 3.93, "optB86b-vdW": 3.91}, {"member": "Ta₂AlC (C site)", "r²SCAN": 7.32, "PBEsol": 7.05, "RPBE": 6.8, "optB86b-vdW": 6.95}, {"member": "Ta₂C (C site)", "r²SCAN": 7.13, "PBEsol": 6.76, "RPBE": 6.68, "optB86b-vdW": 6.76}, {"member": "WC (C site)", "r²SCAN": 8.02, "PBEsol": 7.93, "RPBE": 7.77, "optB86b-vdW": 7.82}, {"member": "W₂C (C site)", "r²SCAN": 4.86, "PBEsol": 5.09, "RPBE": 4.88, "optB86b-vdW": 4.81}], "agreement": {"margin": 0.05, "all methods": {"on_each_member's_sign": {"agree": 15, "disagree": 0}, "on_each_pair's_order": {"agree": 101, "disagree": 1, "too_close_to_tell": 3}}, "PBEsol against r²SCAN": {"on_each_member's_sign": {"agree": 15, "disagree": 0}, "on_each_pair's_order": {"agree": 102, "disagree": 1, "too_close_to_tell": 2}, "mean_difference": -0.0287, "mean_absolute_difference_as_percent_of_the_mean_size": 3.1, "mean_absolute_difference_in_changes_between_members_as_percent_of_their_mean_size": 10.6}, "RPBE against r²SCAN": {"on_each_member's_sign": {"agree": 15, "disagree": 0}, "on_each_pair's_order": {"agree": 101, "disagree": 0, "too_close_to_tell": 4}, "mean_difference": -0.213, "mean_absolute_difference_as_percent_of_the_mean_size": 4.4, "mean_absolute_difference_in_changes_between_members_as_percent_of_their_mean_size": 9.8}, "optB86b-vdW against r²SCAN": {"on_each_member's_sign": {"agree": 15, "disagree": 0}, "on_each_pair's_order": {"agree": 102, "disagree": 0, "too_close_to_tell": 3}, "mean_difference": -0.112, "mean_absolute_difference_as_percent_of_the_mean_size": 3.0, "mean_absolute_difference_in_changes_between_members_as_percent_of_their_mean_size": 8.6}}}, {"quantity": "the migration barrier of the guest and a vacancy as a pair, along the easiest direction, in eV", "methods_and_checks": ["Calculated in the DFT code at 0 K, at r²SCAN's structures, which began from a learned potential's search. The other methods are single points. In compounds, activation energies were on average 51% off the measured ones, and 9 of 10 were too high. That misses our mark for the values."], "members": [{"member": "TiC (C site)", "r²SCAN": 2.77, "PBEsol": 2.66, "RPBE": 2.49, "optB86b-vdW": 2.73}, {"member": "Ti₃SiC₂ (Si site)", "r²SCAN": 0.7, "PBEsol": 0.79, "RPBE": 0.71, "optB86b-vdW": 0.71}, {"member": "ZrC (C site)", "r²SCAN": 3.23, "PBEsol": 3.05, "RPBE": 2.93, "optB86b-vdW": 3.18}, {"member": "NbC (C site)", "note": "Its own record lists a doubt.", "r²SCAN": 3.07, "PBEsol": 3.0, "RPBE": 2.82, "optB86b-vdW": 3.02}, {"member": "hexagonal MoC (C site)", "note": "A host atom's hop limits the path, and atoms can take wrong sites well under its top. Cycles with two host atoms on wrong sites weren't tried, so the barrier is an upper bound. Its own record lists a doubt.", "r²SCAN": 2.92, "PBEsol": 2.83, "RPBE": 2.66, "optB86b-vdW": 2.83}, {"member": "HfC (C site)", "r²SCAN": 3.72, "PBEsol": 3.49, "RPBE": 3.38, "optB86b-vdW": 3.61}, {"member": "TaC (C site)", "r²SCAN": 3.32, "PBEsol": 3.2, "RPBE": 3.07, "optB86b-vdW": 3.27}, {"member": "WC (C site)", "note": "A host atom's hop limits the path, and atoms can take wrong sites well under its top. Cycles with two host atoms on wrong sites weren't tried, so the barrier is an upper bound. Its own record lists a doubt.", "r²SCAN": 3.86, "PBEsol": 3.6, "RPBE": 3.5, "optB86b-vdW": 3.61}], "agreement": {"margin": 0.05, "all methods": {"on_each_member's_sign": {"agree": 8, "disagree": 0}, "on_each_pair's_order": {"agree": 26, "disagree": 0, "too_close_to_tell": 2}}, "PBEsol against r²SCAN": {"on_each_member's_sign": {"agree": 8, "disagree": 0}, "on_each_pair's_order": {"agree": 27, "disagree": 0, "too_close_to_tell": 1}, "mean_difference": -0.121, "mean_absolute_difference_as_percent_of_the_mean_size": 4.9, "mean_absolute_difference_in_changes_between_members_as_percent_of_their_mean_size": 12.5}, "RPBE against r²SCAN": {"on_each_member's_sign": {"agree": 8, "disagree": 0}, "on_each_pair's_order": {"agree": 28, "disagree": 0}, "mean_difference": -0.254, "mean_absolute_difference_as_percent_of_the_mean_size": 8.7, "mean_absolute_difference_in_changes_between_members_as_percent_of_their_mean_size": 11.4}, "optB86b-vdW against r²SCAN": {"on_each_member's_sign": {"agree": 8, "disagree": 0}, "on_each_pair's_order": {"agree": 27, "disagree": 0, "too_close_to_tell": 1}, "mean_difference": -0.0787, "mean_absolute_difference_as_percent_of_the_mean_size": 2.8, "mean_absolute_difference_in_changes_between_members_as_percent_of_their_mean_size": 8.1}}}, {"quantity": "the activation energy at a fixed concentration of vacancies, in eV", "methods_and_checks": ["Calculated in the DFT code at 0 K, at r²SCAN's structures, which began from a learned potential's search. The other methods are single points. In compounds, activation energies were on average 51% off the measured ones, and 9 of 10 were too high. That misses our mark for the values."], "members": [{"member": "TiC (C site)", "r²SCAN": 2.66, "PBEsol": 2.49, "RPBE": 2.35, "optB86b-vdW": 2.58}, {"member": "Ti₃SiC₂ (Si site)", "r²SCAN": 0.73, "PBEsol": 0.79, "RPBE": 0.73, "optB86b-vdW": 0.74}, {"member": "ZrC (C site)", "r²SCAN": 3.09, "PBEsol": 2.86, "RPBE": 2.76, "optB86b-vdW": 3.01}, {"member": "NbC (C site)", "note": "Its own record lists a doubt.", "r²SCAN": 3.08, "PBEsol": 3.0, "RPBE": 2.8, "optB86b-vdW": 3.02}, {"member": "hexagonal MoC (C site)", "note": "A host atom's hop limits the path, and atoms can take wrong sites well under its top. Cycles with two host atoms on wrong sites weren't tried, so the barrier is an upper bound. Its own record lists a doubt.", "r²SCAN": 2.19, "PBEsol": 2.09, "RPBE": 1.94, "optB86b-vdW": 2.08}, {"member": "HfC (C site)", "r²SCAN": 3.59, "PBEsol": 3.3, "RPBE": 3.22, "optB86b-vdW": 3.44}, {"member": "TaC (C site)", "r²SCAN": 3.21, "PBEsol": 3.08, "RPBE": 2.93, "optB86b-vdW": 3.15}, {"member": "WC (C site)", "note": "A host atom's hop limits the path, and atoms can take wrong sites well under its top. Cycles with two host atoms on wrong sites weren't tried, so the barrier is an upper bound. Its own record lists a doubt.", "r²SCAN": 3.13, "PBEsol": 2.84, "RPBE": 2.77, "optB86b-vdW": 2.84}], "agreement": {"margin": 0.05, "all methods": {"on_each_member's_sign": {"agree": 8, "disagree": 0}, "on_each_pair's_order": {"agree": 25, "disagree": 0, "too_close_to_tell": 3}}, "PBEsol against r²SCAN": {"on_each_member's_sign": {"agree": 8, "disagree": 0}, "on_each_pair's_order": {"agree": 25, "disagree": 0, "too_close_to_tell": 3}, "mean_difference": -0.154, "mean_absolute_difference_as_percent_of_the_mean_size": 6.2, "mean_absolute_difference_in_changes_between_members_as_percent_of_their_mean_size": 14.8}, "RPBE against r²SCAN": {"on_each_member's_sign": {"agree": 8, "disagree": 0}, "on_each_pair's_order": {"agree": 25, "disagree": 0, "too_close_to_tell": 3}, "mean_difference": -0.272, "mean_absolute_difference_as_percent_of_the_mean_size": 10.1, "mean_absolute_difference_in_changes_between_members_as_percent_of_their_mean_size": 12.5}, "optB86b-vdW against r²SCAN": {"on_each_member's_sign": {"agree": 8, "disagree": 0}, "on_each_pair's_order": {"agree": 25, "disagree": 0, "too_close_to_tell": 3}, "mean_difference": -0.103, "mean_absolute_difference_as_percent_of_the_mean_size": 3.9, "mean_absolute_difference_in_changes_between_members_as_percent_of_their_mean_size": 10.2}}}, {"quantity": "the binding energy of the lowest pair of the guest and a vacancy, positive where they attract, in eV", "methods_and_checks": ["Calculated in the DFT code at 0 K, at r²SCAN's structures, which began from a learned potential's search. The other methods are single points. In compounds, activation energies were on average 51% off the measured ones, and 9 of 10 were too high. That misses our mark for the values."], "members": [{"member": "TiC (C site)", "r²SCAN": 0.11, "PBEsol": 0.16, "RPBE": 0.14, "optB86b-vdW": 0.15}, {"member": "Ti₃SiC₂ (Si site)", "r²SCAN": -0.03, "PBEsol": 0.01, "RPBE": -0.02, "optB86b-vdW": -0.03}, {"member": "ZrC (C site)", "r²SCAN": 0.14, "PBEsol": 0.19, "RPBE": 0.17, "optB86b-vdW": 0.17}, {"member": "NbC (C site)", "note": "Its own record lists a doubt.", "r²SCAN": -0.02, "PBEsol": 0.0, "RPBE": 0.01, "optB86b-vdW": 0.0}, {"member": "hexagonal MoC (C site)", "note": "A host atom's hop limits the path, and atoms can take wrong sites well under its top. Cycles with two host atoms on wrong sites weren't tried, so the barrier is an upper bound. Its own record lists a doubt.", "r²SCAN": 0.73, "PBEsol": 0.74, "RPBE": 0.72, "optB86b-vdW": 0.74}, {"member": "HfC (C site)", "r²SCAN": 0.14, "PBEsol": 0.19, "RPBE": 0.16, "optB86b-vdW": 0.17}, {"member": "TaC (C site)", "r²SCAN": 0.11, "PBEsol": 0.12, "RPBE": 0.14, "optB86b-vdW": 0.12}, {"member": "WC (C site)", "note": "A host atom's hop limits the path, and atoms can take wrong sites well under its top. Cycles with two host atoms on wrong sites weren't tried, so the barrier is an upper bound. Its own record lists a doubt.", "r²SCAN": 0.72, "PBEsol": 0.76, "RPBE": 0.73, "optB86b-vdW": 0.77}], "agreement": {"margin": 0.05, "all methods": {"on_each_member's_sign": {"agree": 6, "disagree": 0, "too_close_to_tell": 2}, "on_each_pair's_order": {"agree": 20, "disagree": 0, "too_close_to_tell": 8}}, "PBEsol against r²SCAN": {"on_each_member's_sign": {"agree": 6, "disagree": 0, "too_close_to_tell": 2}, "on_each_pair's_order": {"agree": 20, "disagree": 0, "too_close_to_tell": 8}, "mean_difference": 0.0338, "mean_absolute_difference_as_percent_of_the_mean_size": 13.5, "mean_absolute_difference_in_changes_between_members_as_percent_of_their_mean_size": 6.2}, "RPBE against r²SCAN": {"on_each_member's_sign": {"agree": 6, "disagree": 0, "too_close_to_tell": 2}, "on_each_pair's_order": {"agree": 20, "disagree": 0, "too_close_to_tell": 8}, "mean_difference": 0.0188, "mean_absolute_difference_as_percent_of_the_mean_size": 8.5, "mean_absolute_difference_in_changes_between_members_as_percent_of_their_mean_size": 4.9}, "optB86b-vdW against r²SCAN": {"on_each_member's_sign": {"agree": 6, "disagree": 0, "too_close_to_tell": 2}, "on_each_pair's_order": {"agree": 20, "disagree": 0, "too_close_to_tell": 8}, "mean_difference": 0.0238, "mean_absolute_difference_as_percent_of_the_mean_size": 9.5, "mean_absolute_difference_in_changes_between_members_as_percent_of_their_mean_size": 6.2}}}]}